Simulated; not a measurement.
{"formula": "Be2(BO3)(OH)", "space_group": "Pbca", "property": "the electronic and static permittivities, Born charges and optical vibrations at Γ", "method": {"name": "the dielectric response, starting from the crystal as relaxed in r²SCAN+D4", "program": "our DFT code", "run_in": "r²SCAN+D4", "as_run": ["Our DFT code calculated the response to a field by perturbation theory in r²SCAN, and the vibrations at Γ from displacements in r²SCAN+D4, for the relaxed crystal."], "by_quantity": ["birefringence: r²SCAN, of the electrons alone, at long wavelengths; in size", "electronic permittivity: r²SCAN", "refractive index: r²SCAN, of the electrons alone, at long wavelengths"], "in_general": "Perturbation theory gives the electronic permittivity and, except in most magnets, the Born charges. Where it can't take the ground state's functional, another stands in. Harmonic vibrations give the ions' part. Against measurements, r²SCAN's electronic permittivity was typically 5% off (HSE06's 2%), at worst 31% high or 66% low, and the top frequency 3%. Across 120 crystals, r²SCAN's static permittivity was typically 4% off below 20, and 21% above. Our DFT code gives the electrons' response and force constants. A repeat uses VASP. Our own scripts take slopes where runs give only forces or Berry phases, impose symmetry and sum rules, find the modes, and apply Gonze and Lee's formulas."}, "notes": ["Our DFT code calculated the response to a field by perturbation theory in r²SCAN, and the vibrations at Γ from displacements in r²SCAN+D4, for the relaxed crystal."], "values": {"electronic_permittivity": "2.56 (in r²SCAN)", "static_permittivity": 4.7, "refractive_index": "1.599 (in r²SCAN)", "birefringence": "0.074 (in r²SCAN)", "lowest_optical_vibration_at_Γ_in_cm⁻¹": 87, "highest_vibration_at_Γ_without_the_longitudinal_shift_in_cm⁻¹": 3585, "highest_vibration_at_Γ_with_the_longitudinal_shift_in_cm⁻¹": 3585}, "structure": {"cell": {"a": 4.418, "b": 9.697, "c": 12.067}, "sites": [["Be", "8c", 0.2227, 0.2348, 0.068], ["Be", "8c", 0.2406, -0.001, 0.1889], ["H", "8c", 0.0377, 0.1891, 0.7249], ["B", "8c", 0.2271, 0.1035, 0.3942], ["O", "8c", 0.0825, 0.5973, 0.1015], ["O", "8c", 0.1169, 0.6858, 0.4667], ["O", "8c", 0.1179, 0.5347, 0.3128], ["O", "8c", 0.2048, 0.1651, 0.6759]], "relaxed_in": "r²SCAN+D4", "starting_structure": "a calculated one from the Materials Project"}, "notes_on_the_results": {"notes": ["Electronic permittivity ε∞, with the ions held: 2.68 along a, 2.44 along b and 2.55 along c, with a mean of 2.56. Well below the gap and above the vibrations, the mean gives a refractive index of 1.599, and the birefringence is 0.074.", "Born charges in e, as means over directions, with their range over an element's sites: Be +1.85 to +1.86, H +0.54, B +2.08, O −1.63 to −1.45.", "Static permittivity, with the ions free and the cell held: 5.00 along a, 4.40 along b and 4.70 along c, with a mean of 4.70. Of the 2.14 that the ions add to the mean, 0.45 comes from the vibration at 771 cm⁻¹ (kinetic energy 77% Be and 19% O) and 0.24 from that at 745 cm⁻¹ (64% Be and 34% O). The polar vibrations' mean frequency, weighted by what each adds and taken over inverse squares, is 716 cm⁻¹. That leaves out those under 290 cm⁻¹, which together add only 0.07.", "Optical vibrations at Γ, without the longitudinal shift, run from 87 to 3585 cm⁻¹, and number 189. The lowest one's kinetic energy is 73% O, 15% Be and 12% B, and the highest one's 94% H. With the field that a long polar wave brings, the highest frequency in any direction is 3585 cm⁻¹."]}, "run_times": {"this_calculation": ["Our DFT code, r²SCAN+D4 finite-difference Γ-point phonons with their ground state (64 atoms, 20 k-points): 12 min on 16 vCPUs (Intel Xeon).", "Our DFT code, r²SCAN DFPT permittivity and Born charges with their ground state (64 atoms, 20 k-points, further k-points of its own for the field's response): 20 s on 16 vCPUs (AMD EPYC).", "Together these used 3.2 vCPU-hours."]}}